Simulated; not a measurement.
{"formula": "BaZn2P2", "space_group": "I4/mmm", "property": "Seebeck coefficient against doping and temperature", "of": {"carriers": "holes"}, "method": {"name": "Boltzmann equation at a constant relaxation time, on HSE06's bands with spin–orbit coupling, as our own script fitted them to its levels and r²SCAN's", "program": "The DFT code and BoltzTraP2 26.3.1", "known_error": "In our tests on five undoped semimetals at 300 K, it had the wrong sign in two, and missed the measured coefficients by 8 to 79 μV/K, while it gave another, Fe₂VAl, a false gap of about 1 eV. In later tests with the DFT code on ScAs and WSi₂, whose bands overlap by over 1 eV, it had the right signs, and missed their small coefficients by up to 7 μV/K. In our tests on 16 doped crystals with gaps under 1 eV in r²SCAN, it missed 66 measured coefficients by 20 μV/K in the median, and nine in ten by under 70."}, "notes": ["BoltzTraP2 interpolated the bands from 177 k-points that symmetry leaves distinct, and misses further points near the edges by about 1 meV.", "The undoped values hang on the gap, and the coefficient above all on the assumption that electrons and holes have the same relaxation time. At 300 K they hold only for a perfect crystal, since a real one's defects can outnumber so few carriers.", "Each mass is that of one parabolic band with as many holes and the same conductivity or Seebeck coefficient. Those are of the holes alone, and count the undoped crystal's own among them.", "The values without an axis are for grains of all orientations side by side.", "While one sign of carrier conducts, the coefficient depends on how the relaxation time changes with energy, and not on its length. The second set of values has scattering in proportion to the density of states, which in doped crystals missed measurements by more, nearly always falling short, and sometimes had the wrong sign.", "Doping only moves the Fermi level in the static crystal's bands, which is crude at 10²¹ per cm³. Phonon drag and polarons are left out, and whether the crystal can be so doped or so heated isn't calculated.", "The remaining notes are on the crystal's structure and ground state.", "A real form can lie above another if it is made at high pressure or temperature. DFT can also misrank two forms, as r²SCAN puts rutile above anatase, and hcp Co above bcc."], "caution": "The crystal's structure or ground state is in some doubt; see the notes after the results.", "structure": {"cell": {"a": 4.002, "c": 13.279}, "sites": [["Ba", "2a", 0, 0, 0], ["Zn", "4d", 0, 0.5, 0.25], ["P", "4e", 0, 0, 0.3586]], "relaxed_in": "r²SCAN", "starting_structure": "a measured one from the Crystallography Open Database"}, "values": {"net_doping_per_cm3": [1e+18, 1e+19, 1e+20, 1e+21], "seebeck_coefficient_microvolt_per_K": {"300 K": [395, 208, 76, 49], "600 K": [474, 317, 160, 99], "900 K": [27, 369, 241, 140]}, "seebeck_coefficient_with_scattering_by_density_of_states_microvolt_per_K": {"300 K": [331, 148, 27, 0], "600 K": [373, 234, 70, 9], "900 K": [-160, 222, 119, 32]}, "seebeck_coefficient_by_axis_microvolt_per_K": {"a": {"300 K": [406, 219, 94, 58], "600 K": [457, 354, 202, 118], "900 K": [-136, 380, 292, 162]}, "c": {"300 K": [391, 202, 65, 30], "600 K": [485, 296, 129, 61], "900 K": [366, 360, 190, 93]}}, "conductivity_over_relaxation_time_1e18_per_ohm_m_s": {"300 K": [0.07, 0.67, 5.1, 36], "600 K": [0.058, 0.55, 4.7, 34], "900 K": [0.19, 0.49, 4.2, 33]}, "conductivity_over_relaxation_time_by_axis_1e18_per_ohm_m_s": {"a": {"300 K": [0.032, 0.31, 2.8, 36], "600 K": [0.032, 0.3, 2.9, 35], "900 K": [0.2, 0.34, 3.1, 34]}, "c": {"300 K": [0.15, 1.4, 9.7, 35], "600 K": [0.11, 1.0, 8.1, 34], "900 K": [0.19, 0.78, 6.4, 32]}}, "undoped_seebeck_coefficient_microvolt_per_K": {"300 K": -151, "600 K": -128, "900 K": -107}, "undoped_seebeck_coefficient_with_scattering_by_density_of_states_microvolt_per_K": {"300 K": -326, "600 K": -264, "900 K": -239}, "undoped_seebeck_coefficient_by_axis_microvolt_per_K": {"a": {"300 K": -656, "600 K": -369, "900 K": -245}, "c": {"300 K": 816, "600 K": 441, "900 K": 302}}, "undoped_conductivity_over_relaxation_time_1e18_per_ohm_m_s": {"300 K": 4e-05, "600 K": 0.019, "900 K": 0.2}, "undoped_conductivity_over_relaxation_time_by_axis_1e18_per_ohm_m_s": {"a": {"300 K": 3.9e-05, "600 K": 0.02, "900 K": 0.23}, "c": {"300 K": 4.1e-05, "600 K": 0.017, "900 K": 0.15}}, "undoped_carriers_of_each_sign_per_cm3": {"300 K": 240000000000000.0, "600 K": 1.3e+17, "900 K": 1.5e+18}, "fermi_level_below_the_valence_band_top_eV": {"300 K": [-0.05, 0.01, 0.13, 0.38], "600 K": [-0.17, -0.05, 0.1, 0.36], "900 K": [-0.27, -0.15, 0.05, 0.33]}, "conductivity_mass_in_electron_masses": {"300 K": [0.4, 0.42, 0.55, 0.79], "600 K": [0.51, 0.52, 0.6, 0.82], "900 K": [0.61, 0.62, 0.67, 0.84]}, "seebeck_mass_in_electron_masses": {"300 K": [0.47, 0.48, 0.57, 1.6], "600 K": [0.57, 0.59, 0.72, 1.8], "900 K": [0.82, 0.83, 0.98, 1.9]}, "highest_power_factor_over_relaxation_time_1e10_W_per_m_K2_s": {"300 K": 8.6, "600 K": 34, "900 K": 66}, "doping_at_that_power_factor_per_cm3": {"300 K": 1e+21, "600 K": 1e+21, "900 K": 1e+21}, "seebeck_coefficient_at_that_power_factor_microvolt_per_K": {"300 K": 49, "600 K": 99, "900 K": 140}, "with_a_coefficient_of_at_least_100_microvolt_per_K": {"highest_power_factor_over_relaxation_time_1e10_W_per_m_K2_s": {"300 K": 3.2, "600 K": 33}, "doping_at_that_power_factor_per_cm3": {"300 K": 3e+19, "600 K": 9e+20}, "seebeck_coefficient_at_that_power_factor_microvolt_per_K": {"300 K": 138, "600 K": 101}}, "gap_of_these_bands_eV": 0.53}, "ground_state": {"method": "r²SCAN", "program": "dft", "energy_above_hull_meV_per_atom": 25, "magnetic_order": "none"}, "notes_on_the_results": {"notes": ["The bands are r²SCAN's, corrected by a fit to HSE06's own levels at 60 k-points. Near the edges the fit misses a point that is left out of it by about 2 meV, on average.", "The bands have a gap of 0.53 eV, against a gap of 0.13 eV in r²SCAN with spin–orbit coupling.", "Within 0.3 eV of their top, the valence bands have maxima at Γ (one valley), at Γ (one valley, 0.20 eV lower) and at Γ (one valley, 0.28 eV lower).", "The undoped crystal's own electrons and holes change the coefficient by 10 μV/K or more up to 10¹⁸ per cm³ at 600 K and up to 10¹⁹ at 900 K, and the second set's often at heavier doping and lower temperature too. Those values hang on the gap, and on giving electrons and holes the same relaxation time.", "The highest power factor is sought among the dopings of 10¹⁷ to 10²¹ per cm³ that give the coefficient the carriers' own sign, and leave the Fermi level within 0.5 eV of the gap. At 300, 600 and 900 K it is still rising at one of those limits. At 300 and 600 K its coefficient is under 100 μV/K in size, so the carriers' own conduction of heat would leave a poor thermoelectric.", "The remaining notes are on the crystal's structure and ground state.", "The crystal lies 25 meV per atom above another structure of this formula, one built by analogy with a form of BaZn₂As₂, in space group Pnma.", "In r²SCAN, a gap as narrow as this crystal's is often half the real one, or less."]}, "run_times": {"this_property": ["r²SCAN+SOC single point with band energies, 5 runs (5 atoms, 147 k-points): from 7 s (bands at 3 k-points) to 21 s (bands at 48 k-points) on 4 vCPUs (AMD EPYC), summing to 57 s.", "r²SCAN+SOC single point with band energies, 2 runs (5 atoms, 147 k-points): 8 s (bands at 88 k-points) and 10 s (bands at 60 k-points) on 16 vCPUs (AMD EPYC).", "Gaussian-process model of a hybrid's correction to the bands, 3 runs: 1 to 2 s each on 4 vCPUs (Intel Xeon), summing to 4 s.", "HSE06+SOC single point with band energies, 2 runs (5 atoms, 75 k-points, light settings): 44 s (bands at 20 k-points) and 60 s (bands at 28 k-points) on 16 vCPUs (AMD EPYC).", "BoltzTraP2, band interpolation and Boltzmann transport (5 atoms, 5 bands, 177 irreducible k-points): 12 s on 4 vCPUs (AMD EPYC).", "BoltzTraP2, band interpolation and search for valleys (5 atoms, 5 bands, 177 irreducible k-points): 13 s on 4 vCPUs (AMD EPYC).", "Together these used 38 vCPU-minutes."]}}